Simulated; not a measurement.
{"formula": "NbC", "space_group": "Fm-3m", "property": "relaxed structure and ground state", "method": {"name": "r²SCAN0", "program": "dft", "in_general": "The crystal is relaxed with density functional theory in a plane-wave PAW code, using r²SCAN0, a hybrid of r²SCAN with a quarter of exact exchange, with spin. DFT starts from a learned potential's guess (PET-MAD or PET-OMat) where that lies near the starting structure, and from the starting structure too where the guess goes far. A few collinear magnetic orders are tried wherever a moment survives, and the relaxation keeps the starting symmetry unless such an order lowers it. All this is at 0 K, for perfectly ordered crystals, without zero-point energy, spin–orbit coupling, a Hubbard U or long-range dispersion forces. Here r²SCAN relaxes each crystal first and searches its magnetic orders. r²SCAN0 then relaxes it again on a coarser k-mesh, and its energy is corrected to the usual mesh by the change that r²SCAN shows between the two. In HSE06, where we tested it, that leaves an error of about 2 meV per atom in an insulator, and up to 20 in a metal. Where both functionals give a crystal no moments and a gap of over 0.15 eV, and r²SCAN shows that the coarser mesh displaces its structure, that is corrected in the same way."}, "notes": ["r²SCAN0 began from r²SCAN's result, and ran on a coarser k-mesh. Its energy is corrected to the usual mesh by the change that r²SCAN shows between the two, which in a metal leaves it uncertain by 5 to 20 meV per atom."], "caution": "Some of these results are doubtful; see the notes after them.", "structure": {"cell": {"a": 4.454}, "sites": [["Nb", "4a", 0, 0, 0], ["C", "4b", 0.5, 0.5, 0.5]], "relaxed_in": "r²SCAN0", "starting_structure": "a measured one from the Crystallography Open Database", "before_relaxation": {"space_group": "Fm-3m", "cell": {"a": 4.469}, "sites": [["Nb", "4a", 0, 0, 0], ["C", "4b", 0.5, 0.5, 0.5]]}}, "values": {"volume_Å3_per_atom": 11.04, "density_g_per_cm3": 7.89, "formation_energy_eV_per_atom": -0.7, "band_gap_eV": 0.0, "magnetic_order": "none"}, "measured": ["Measured at an unlisted temperature: a = 4.469 Å (Wyckoff, Crystal Structures, volume 1, 1963; COD 9008682). The relaxed volume is 1.0% smaller."], "notes_on_the_results": {"notes": ["Relaxed NbC: space group Fm-3m, 2 atoms in the primitive cell, 11.04 Å³ per atom, 7.89 g/cm³", "Neighbours: Nb has 6 C at 2.23 Å and 12 Nb at 3.15 Å [NbC₆ octahedron]. C has 6 Nb at 2.23 Å.", "Formation energy: −0.700 eV per atom, from bcc Nb (space group Im-3m) and graphite (space group P6_3/mmc).", "Magnetism: no moments. r²SCAN gives no moments. A start with parallel high spins in r²SCAN0 ends with a net moment of 0.09 μB per formula unit, on 1,728 k-points. So faint a moment can come from the mesh, and it was tested on two finer ones. On 2,744 points it shrinks to 0.03 μB, which is too small for us to count, and lowers the energy by 0.55 meV per atom. Held at its first size there, it raises the energy by 1.71 meV per atom. On 4,913 points it dies away. Held at its first size there, it raises the energy by 1.75 meV per atom. So the state without moments is given. The DFT code warns that on 2,744 and on 4,913 points the held run is probably on a saddle, so a held moment may lie lower there than is given.", "r²SCAN had relaxed the crystal to 11.25 Å³ per atom.", "Band gap (r²SCAN0): none, so it is a metal."], "on_the_method": {"caveats": ["The DFT code warns that on 2,744 and on 4,913 points the held run is probably on a saddle, so a held moment may lie lower there than is given."]}}, "run_times": {"this_calculation": ["r²SCAN single point, 10 runs (2 atoms): from 1 s (13×13×13 k-mesh, light settings) to 19 s (21×21×21 k-mesh, spin-polarised) on 4 vCPUs (Intel Xeon), summing to 63 s.", "r²SCAN relaxation, 2 runs (2 atoms): 4 s (21×21×21 k-mesh, 2 steps) and 12 s (16×16×16 k-mesh, 5 steps) on 4 vCPUs (Intel Xeon).", "r²SCAN0 single point, 3 runs (2 atoms, 12×12×12 k-mesh): from 23 s to 2.2 min (spin-polarised) on 16 vCPUs (Intel Xeon), summing to 3.1 min.", "r²SCAN0 relaxation, 2 runs (2 atoms, 12×12×12 k-mesh, 5 steps): 63 s and 2.2 min (spin-polarised) on 16 vCPUs.", "r²SCAN0 single point, 8 runs (2 atoms): from 63 s (14×14×14 k-mesh) to 14 min (17×17×17 k-mesh, spin-polarised) on 16 vCPUs (Intel Xeon), summing to 44 min.", "r²SCAN0 single point, with its SCF unconverged (2 atoms, 17×17×17 k-mesh, spin-polarised): 18 min on 16 vCPUs (Intel Xeon).", "Together these used 18 vCPU-hours."]}}